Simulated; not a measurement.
{"formula": "BaSnF6", "space_group": "R-3m", "property": "refractive index and optical absorption", "method": {"name": "r²SCAN by independent particles, moved to HSE06's gap, without excitons, local fields, phonons or spin–orbit coupling", "program": "dft", "known_error": "In our tests on 54 crystals with direct gaps over 1.2 eV, it missed the refractive index measured below the gap by 3% on average, while Abbe numbers were about a quarter too high, and absorption near the edge was often only half the measured."}, "notes": ["The onsets rest on HSE06's gap, which is too narrow in such halides, and leave out excitons, which lower a real edge and so take back part of that error. In our tests on five, that gap lay from 1.5 eV under the measured edge of absorption to 0.3 above it.", "The remaining notes are on the crystal's structure and ground state.", "The gap of a halide in r²SCAN is typically 25 to 35% too narrow, by our tests."], "caution": "The crystal's structure or ground state is in some doubt; see the notes after the results.", "values": {"refractive_index_at_long_wavelengths": 1.5, "electronic_permittivity": 2.24, "refractive_index_at_589_nm": 1.5, "refractive_index_at_589_nm_by_polarisation": {"across c": 1.5, "along c": 1.52}, "birefringence_at_long_wavelengths": 0.023, "birefringence_at_589_nm": 0.024, "abbe_number": 91, "onset_of_direct_absorption_at_1_per_μm_eV": 8.09, "onset_above_band_gap_eV": 0.52, "onset_of_direct_absorption_at_10_per_μm_eV": 8.57, "direct_absorption_at_589_nm_per_μm": 0, "efficiency_of_an_ideal_solar_cell_0.5_μm_thick_by_direct_absorption_percent": 0.0}, "structure": {"cell": {"a": 7.518, "c": 7.418}, "sites": [["Ba", "3a", 0, 0, 0], ["Sn", "3b", 0, 0, 0.5], ["F", "18h", 0.119, 0.881, 0.6644]], "relaxed_in": "r²SCAN", "starting_structure": "a calculated one from the Alexandria database"}, "ground_state": {"method": "r²SCAN", "program": "dft", "energy_above_hull_meV_per_atom": 6, "magnetic_order": "none"}, "notes_on_the_results": {"notes": ["Every transition is moved up by 1.46 eV, which makes the least direct gap 7.57 eV, as in HSE06. That is also its band gap.", "The transition across r²SCAN's least direct gap, at Γ, is forbidden or nearly so: its Kane energy 2|p|²/m is under 0.01 eV. The first transition at that point whose mean Kane energy is 1 eV or more lies 0.51 eV higher.", "Direct absorption that is under 1 per μm, but can still matter in a thick piece, begins at the least direct gap of 7.57 eV.", "Some polarisation reaches 1 per μm at 8.08 eV, and at 8.48 eV all of them do, a spread of 0.40 eV. By axis, it is first reached at 8.08 eV across c and 8.48 eV along c.", "Up to 15 eV, the mean ε₂, smoothed, has peaks of 1.4 at 9.5 eV, 2.3 at 11.8 eV and 3.1 at 12.5 eV.", "The remaining notes are on the crystal's structure and ground state.", "The crystal lies 6 meV per atom above another structure of this formula, one from the Materials Project in space group R-3."]}, "run_times": {"this_property": ["HSE06 single point with band energies (8 atoms, 54 k-points, bands at 2 k-points): 14 s on 16 vCPUs (AMD EPYC).", "r²SCAN single point with independent-particle optics, 2 runs (8 atoms, 175 k-points): 11 s (1 k-point for the optics, 23 empty bands) and 3.0 min (33 empty bands) on 4 vCPUs (AMD EPYC).", "Together these used 16 vCPU-minutes."]}}